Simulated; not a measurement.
{"material": "amorphous C₆₅B₂₉N₆ at 2.743 g/cm³", "nominal_atomic_percent": {"B": 29.0, "C": 65.0, "N": 6.0}, "how_its_cells_were_made": "Learned potentials (NEPs) cooled 6 melts of about 100 atoms (starting temperature 4000 to 4500 K) at 8.9 to 39 K/ps, at the stated density. Of several coolings of each, the amorphous one of lowest energy was annealed by the learned potential PET-MAD. The amorphous ones were 6 from NEP89. VASP, in r²SCAN+rVV10 without spin, then relaxed each glass's atoms at 0 K. Springs hindered gas molecules from forming while it was hot. The density is an input. So fast a quench leaves far more dangling bonds than a real film has, and the composition may really crystallise or unmix.", "cells": 6, "density": {"method": "It's an input.", "g_per_cm3": 2.74}, "pressure": {"method": "The static pressure at that density, in r²SCAN+rVV10 by our DFT code.", "known_error": "It was within 1.5 GPa of VASP's in 19 films. It depends on the quench, and isn't a prediction of a deposited film's stress.", "gpa": 7.8}, "thermal_conductivity": {"method": "Calculated by the harmonic theory of Allen and Feldman, in r²SCAN+rVV10 without spin, by our plane-wave PAW DFT code. That relaxed each cell's atoms again at its volume, to 0.003 eV/Å, and found its force constants by perturbation theory, at 500 eV and the k-point (¼, ¼, ¼). They were interpolated to 4×4×4 wavevectors, with the long-ranged forces of the Born charges. Those forces are left out in cells 1, 2, 3, 4 and 5, where the filled and empty levels at that k-point, which may be a defect's, lie within 0.5 eV, and the levels there are smeared by 0.05 eV. A mode's diffusivity sums its couplings to the others by the heat flux, and we gave that sum's delta function a Gaussian's standard deviation of 2.5 to 2.7 meV, which is four spacings of the lower half of the modes. The modes have Bose–Einstein statistics, and the structure is frozen at every temperature. Anharmonicity, the long free paths of sound waves, any electrons' heat and a film's interfaces are left out.", "known_error": "It failed its check, and can read far too low. For 17 films of silicon nitride, silicon and carbon at room temperature, it gave a median 0.7 of the measured value, and 0.4 to 1.0 for eight in ten. It told them apart no better than one constant does. Hydrogenated silicon came out at a third of the measured value, and a bulk diamond-like carbon at under a tenth. Three carbon films read 0.8 to 1.5 at room temperature, and 0.4 to 0.9 at 100 K.", "numerical_tests": "In tests on ten networks' cells, more k-points moved the value at 300 K by 1% or less, and the Born charges' forces by up to 3%. Twice the atoms raised silicon's by 11%. VASP's force constants, with our own sum, agreed within about 1% in one cell.", "cautions": ["Some of these results are doubtful; see the notes after them."], "at_300_k_w_per_m_k": 1.99, "its_standard_error_over_the_cells": 0.03, "by_cell_at_300_k_w_per_m_k": {"1": 2.09, "2": 1.99, "3": 1.91, "4": 1.95, "5": 2.0, "6": 2.0}, "thermal_diffusivity_at_300_k_mm2_per_s": 0.888, "by_temperature_w_per_m_k": {"100 K": 0.458, "150 K": 0.873, "200 K": 1.29, "250 K": 1.67, "300 K": 1.99, "400 K": 2.46, "500 K": 2.76, "600 K": 2.96}, "notes_on_the_results": {"cautions": ["In cells 1 and 5, halving or doubling the Gaussian changes the value at 300 K by 10 to 11%.", "In every cell, halving or doubling the Gaussian changes the value at 100 K by 28 to 35%."]}}, "minimum_thermal_conductivity": {"method": "Cahill and Pohl's formula, for comparison, with the speeds of sound from Voigt's averages of VASP's r²SCAN+rVV10 elastic constants. For those a learned potential proposed how the ions follow a strain.", "known_error": "For 17 films, the value at 300 K was a median 0.75 of the measured one, and 0.55 to 1.5 for eight in ten. It told them apart no better than one constant does.", "longitudinal_and_transverse_speeds_km_per_s": [13.7, 7.99], "at_300_k_w_per_m_k": 1.9, "at_high_temperature_w_per_m_k": 4.5}, "thermodynamics": {"method": "Our harmonic sums over the same r²SCAN+rVV10 modes of our DFT code, at constant volume.", "known_error": "They weren't checked against measurements. They leave out anharmonicity, expansion, the glass transition and the configurational entropy.", "heat_capacity_j_per_g_k": {"100 K": 0.107, "150 K": 0.262, "200 K": 0.446, "250 K": 0.636, "300 K": 0.816, "400 K": 1.13, "500 K": 1.36, "600 K": 1.53}, "vibrational_entropy_at_300_k_j_per_k_and_mole_of_atoms": 5.45, "zero_point_energy_mev_per_atom": 152.0}, "vibrations": {"method": "Our sums over the same harmonic r²SCAN+rVV10 modes and Allen–Feldman diffusivities of our DFT code, with the cells pooled. A participation ratio is 1 where all atoms share a mode's energy equally.", "known_error": "They weren't checked against measurements. In four cells of various glasses, VASP's wavenumbers agreed within about 5 cm⁻¹ (root mean square). So small a cell describes the lowest band poorly, and overstates a localised mode's participation ratio.", "columns": ["per cent of the modes", "their mean diffusivity in mm²/s", "per cent of the conductivity at 300 K", "their mean participation ratio at Γ", "per cent of the infrared intensity at Γ, by the Born charges of cell 6"], "by_wavenumber_per_cm": {"0 to 100": [0.2, 6.349, 2.8, 0.03, 0.9], "100 to 200": [1.8, 2.356, 12.1, 0.31, 0.6], "200 to 300": [4.6, 1.227, 14.7, 0.42, 1.9], "300 to 400": [6.8, 0.972, 15.3, 0.45, 3.2], "400 to 500": [8.4, 0.878, 14.8, 0.48, 4.9], "500 to 600": [9.4, 0.842, 13.4, 0.51, 4.1], "600 to 700": [10.2, 0.786, 11.0, 0.52, 6.1], "700 to 800": [9.6, 0.686, 7.3, 0.49, 5.1], "800 to 900": [7.9, 0.608, 4.1, 0.43, 5.5], "900 to 1000": [7.6, 0.46, 2.3, 0.37, 7.1], "1000 to 1100": [8.1, 0.322, 1.3, 0.35, 7.5], "1100 to 1200": [8.1, 0.193, 0.6, 0.31, 18.2], "1200 to 1300": [6.7, 0.117, 0.2, 0.22, 15.6], "1300 to 1400": [5.3, 0.058, 0.1, 0.14, 6.8], "1400 to 1500": [3.1, 0.025, 0.0, 0.07, 10.2], "1500 to 1600": [1.6, 0.01, 0.0, 0.04, 1.7], "1600 to 1700": [0.4, 0.002, 0.0, 0.03, 0.6], "1700 to 1800": [0.1, 0.0, 0.0, 0.03, 0.0], "1800 to 1900": [0.1, 0.0, 0.0, 0.02, 0.0]}}, "run_times": ["r²SCAN+rVV10 relaxation, perturbation theory and Allen–Feldman sums in our DFT code, 5 runs (97 to 103 atoms): 238 to 302 s each on 16 vCPUs (AMD EPYC).", "r²SCAN+rVV10 relaxation, perturbation theory with a field and Allen–Feldman sums in our DFT code (103 atoms): 479 s on 16 vCPUs (AMD EPYC)."]}